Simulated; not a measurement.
{"formula": "BaTiO3", "space_group": "P6_3/mmc", "property": "point defect", "of": {"defect": "Ti vacancy", "site": ["Ti", "4f", "1/3", "2/3", 0.6537]}, "method": {"name": "HSE06 supercell at one k-point, with the atoms held where r²SCAN left them after a search in PBEsol, and corrected for its size", "program": "VASP 6.6.1, with our DFT code for the band gap and the permittivities, and pydefect 0.10.1 for the correction"}, "notes": ["At a charge of −2 or above, the vacancy's holes can bond the anions around it in many ways. So further starting structures brought those anions together, or moved one towards the empty site. The most promising new structures, if any, were also relaxed in r²SCAN, and count where it finds them clearly lower. A still lower one isn't ruled out.", "Only the nearest neighbours are listed, so longer bonds may be left out.", "The remaining notes are on the crystal's structure and ground state.", "The crystal lies 8 meV per atom above another structure of this formula, a measured one (COD 9016624) in space group R3m.", "A real form can lie above another if it is made at high pressure or temperature. DFT can also misrank two forms, as r²SCAN puts rutile above anatase, and hcp Co above bcc.", "The gap in r²SCAN is typically 20 to 30% too narrow, by our tests."], "caution": "Some of these results are doubtful; see the notes after them.", "values": {"host_band_gap_eV": 3.32, "stable_charges": [2, 1, 0, -4], "further_charges_may_be_stable": true, "transition_levels": [{"charges": "+2/+1", "above_valence_band_eV": 0.49, "below_conduction_band_eV": 2.82}, {"charges": "+1/0", "above_valence_band_eV": 0.63, "below_conduction_band_eV": 2.69}, {"charges": "0/-4", "above_valence_band_eV": 1.08, "below_conduction_band_eV": 2.24}]}, "structure": {"cell": {"a": 5.727, "c": 13.954}, "sites": [["Ba", "2b", 0, 0, 0.25], ["Ba", "4f", "1/3", "2/3", 0.097], ["Ti", "2a", 0, 0, 0], ["Ti", "4f", "1/3", "2/3", 0.6537], ["O", "6h", 0.5179, 0.0358, 0.25], ["O", "12k", 0.1652, 0.3304, 0.5806]], "relaxed_in": "r²SCAN", "starting_structure": "a measured one from the Crystallography Open Database"}, "ground_state": {"method": "r²SCAN", "program": "our DFT code", "energy_above_hull_meV_per_atom": 8, "magnetic_order": "none"}, "notes_on_the_results": {"notes": ["The perfect crystal gains by a distortion that a defect or a carrier set off in another calculation, so it is probably unstable at 0 K, and these numbers are for the undistorted form.", "Charges from +2 to −4 were calculated, in a supercell of 90 atoms whose images lie 9.9 Å apart. There, at one mean-value k-point, away from Γ, VASP relaxed 44 defect structures with PBEsol, and then, with r²SCAN, the best at each charge that the defect held. A relaxation stops, often at its first step in the second functional, once it is predicted to gain under 4 meV more in the first or 8 meV in the second, and that gain is counted. One that runs out of steps may have up to 50 meV left. The size correction (after Kumagai and Oba) uses a static permittivity taken as 121 to over 200 by axis. In our DFT code's perturbation theory with r²SCAN a polar vibration is imaginary, at 123i cm⁻¹, so the crystal has no static permittivity of its own, and that vibration is taken as real and very soft. Of two sites it is on the one that is lowest at a charge of −4, by 1.14 eV in PBEsol. Its other charges were started only there, and on another site its levels may differ.", "VASP then ran HSE06 on seven of the defect's structures and on the perfect cell, with the atoms held. Those are the states that were stable in r²SCAN or might become so, and the hybrid hasn't tested any other charge. The valence-band top is the perfect cell's highest level, moved by r²SCAN's step from its k-point to the true top, and the gap of 3.3 eV is HSE06's by our DFT code.", "As the Fermi level rises through the gap, the defect's charge goes from +2 to +1, then 0, then −4. (+2/+1) lies 0.49 eV above the valence-band top and 2.82 eV below the conduction-band bottom. (+1/0) lies 0.63 eV above the valence-band top and 2.69 eV below the conduction-band bottom. (0/−4) lies 1.08 eV above the valence-band top and 2.24 eV below the conduction-band bottom. It takes more than one electron at once (negative U), and there the charge −1 lies 0.20 eV higher, −2 lies 0.03 eV higher and −3 lies 0.51 eV higher.", "Counting from the valence-band top, the study from r²SCAN's energies, in the same gap, has (+2/+1) at 0.36 eV; (+1/0) at 0.79 eV; (0/−4) at 0.97 eV.", "At a charge of −4, its 6 nearest O (at first 1.95 to 2.00 Å away) move about 0.2 Å outwards. At a charge of 0, one O atom nearby moves 1.6 Å towards the site, and then has 2 O at 1.47 Å. At a charge of +1, with one unpaired electron and 82% of the atoms' spin on three O, one O atom nearby moves 1.6 Å towards the site, and then has 2 O at 1.38 Å. At a charge of +2, one O atom nearby moves 1.6 Å, and then has 1 O at 1.36 Å, while one other O atom moves 0.8 Å towards the site, and 4 atoms have between them formed 2 O–O bonds of 1.36 Å.", "At a charge of +1, HSE06 leaves a force of 1.5 eV/Å, net of any in the perfect cell, on an atom, so that state might gain up to some tenths of an eV by relaxing.", "The charge +1 is stable by only 0.07 eV, which is within this method's error, so it may not be stable at all. In the study in r²SCAN, the last hole at a charge of +2 is bound hardly more deeply, if at all, than one that traps itself in the perfect crystal, which gains 0.63 eV with its self-interaction avoided. So it may belong or pass to the host, and that charge may not be stable. In such a compound of Ti, HSE06's gap may be too wide as well as too narrow, and the levels' depths err with it."], "on_the_method": {"known_error": "This sort of defect wasn't checked systematically, but donors' levels deeper than 0.1 eV were 0.3 eV from measured ones on average, and anion vacancies' 0.5 eV."}}, "run_times": {"this_property": ["Our DFT code, r²SCAN single point (30 atoms, 32 k-points): 21 s on 4 vCPUs (Intel Xeon Platinum 8488C).", "Our DFT code, HSE06 single point (30 atoms, 32 k-points): 66 s on 16 vCPUs (AMD EPYC).", "Our DFT code, r²SCAN single point with band energies (30 atoms, 75 k-points, bands at 4 k-points): 23 s on 4 vCPUs (Intel Xeon 6975P-C).", "Our DFT code, r²SCAN DFPT Γ-point phonons, permittivity and Born charges with their ground state (30 atoms, 50 k-points, further k-points of its own for the field's response): 1.8 min on 16 vCPUs (AMD EPYC).", "pydefect, finite-size charge corrections, 47 runs: 2 to 6 s each on 4 vCPUs, summing to 2.2 min.", "Its runs, timed or not, include those on the perfect crystal, and the semilocal search for the defect's structures."]}}